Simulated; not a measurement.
{"formula": "AgCoTe4", "space_group": "C2/m", "property": "plasma frequency and Fermi velocity", "method": {"name": "r²SCAN+rVV10", "program": "The DFT code and BoltzTraP2 26.3.1", "known_error": "In our tests on 28 metals, its plasma frequencies missed the measured ones by 13% in the median and were mostly too high, most of all in the magnets Fe and FeSn, at 1.7 and 2.6 times the measured."}, "notes": ["BoltzTraP2 interpolated the bands from 432 irreducible k-points. The sums over the Fermi surface are at 300 K, without spin–orbit coupling. The plasma frequency is Drude's, unscreened. All electrons are taken to have one mean free path λ, which isn't calculated. Correlations that make electrons heavier are left out."], "structure": {"cell": {"a": 12.588, "b": 3.915, "c": 7.344, "beta": 124.35}, "sites": [["Ag", "2a", 0, 0, 0], ["Co", "2d", 0, 0.5, 0.5], ["Te", "4i", 0.1168, 0, 0.777], ["Te", "4i", 0.3569, 0, 0.6367]], "relaxed_in": "r²SCAN+rVV10", "starting_structure": "a calculated one from the Alexandria database"}, "values": {"plasma_frequency_eV": 3.02, "rms_fermi_velocity_1e5_m_per_s": 5.42, "resistivity_times_mean_free_path_1e-16_ohm_m2": 31.3, "lowest_plasma_frequency_eV": 2.0, "highest_plasma_frequency_eV": 3.47, "resistivity_times_mean_free_path_along_best_axis_1e-16_ohm_m2": 24.7, "resistivity_times_mean_free_path_along_worst_axis_1e-16_ohm_m2": 59.3}, "ground_state": {"method": "r²SCAN+rVV10", "program": "dft", "energy_above_hull_meV_per_atom": 40, "magnetic_order": "none"}, "notes_on_the_results": {"notes": ["The plasma frequency is 3.47 eV along b, 3.35 at 18° from the normal to the ab plane and 2.00 at 18° from a, with a root mean square of 3.02. On their own k-mesh, these sums have 0.30 states per eV and atom at the Fermi level.", "The resistivity times λ is 24.7 × 10⁻¹⁶ Ω m² along b, 26.1 at 18° from the normal to the ab plane and 59.3 at 18° from a, with a harmonic mean of 31.3."]}, "run_times": {"this_property": ["r²SCAN+rVV10 single point with band energies, 3 runs (6 atoms, 288 k-points): from 10 s (bands at 148 k-points) to 15 s (bands at 320 k-points) on 16 vCPUs (AMD EPYC), summing to 38 s.", "BoltzTraP2, band interpolation and Boltzmann transport, 2 runs (6 atoms, 4 bands): 3 s (148 irreducible k-points) and 4 s (432 irreducible k-points) on 4 vCPUs (AMD EPYC).", "Together these used 11 vCPU-minutes."]}}